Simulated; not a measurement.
{"formula": "VIr3", "space_group": "Pm-3m", "property": "phonon-limited electrical resistivity", "method": {"name": "Harmonic phonons and their coupling to the electrons by linear response in r²SCAN, without spin–orbit coupling, and then the Boltzmann equation, whose result our own script scales to the converged plasma energy", "program": "dft", "known_error": "In our tests it gave 0.35 to 1.6 times the measured resistivities of 37 compounds, and typically 0.85 times."}, "notes": ["The mesh of phonons stands for a supercell 13 Å wide. The electrons' smearing of 0.4 eV, with which the phonons were calculated, can hide a weak charge-density wave. For the sums over the Fermi surface, the phonons and their coupling were interpolated onto a much denser mesh.", "The wire is a square one along an edge of the cubic cell, whose walls scatter every electron diffusely. Wires in other directions may differ: in our two tests on cubic metals, they gave up to 7% more in NiAl, and about twice as much in ReO₃.", "The mean free path isn't scaled to the converged plasma energy, and its convergence with the mesh for the Fermi surface wasn't checked. With an eighth of the points on the mesh for the Fermi surface, the resistivity comes out within 1%, and the wire's differs by under 1%. The full mesh's density of states is within 3% of the converged one. The phonons' own mesh wasn't refined.", "Spin–orbit coupling is left out, which may matter with Ir.", "In our tests on 20 superconductors, λ in r²SCAN was typically 1.5 times the value inferred from experiment.", "The remaining notes are on the crystal's structure and ground state.", "A real form can lie above another if it is made at high pressure or temperature. DFT can also misrank two forms, as r²SCAN puts rutile above anatase, and hcp Co above bcc."], "caution": "Some of these results are doubtful; see the notes after them.", "structure": {"cell": {"a": 3.81}, "sites": [["V", "1a", 0, 0, 0], ["Ir", "3c", 0, 0.5, 0.5]], "relaxed_in": "r²SCAN", "starting_structure": "a measured one from the Crystallography Open Database"}, "values": {"resistivity_300K_microohm_cm": 11, "resistivity_rise_300K_percent_per_K": 0.37, "resistivity_77K_microohm_cm": 1.6, "resistivity_of_8nm_wire_along_best_of_three_axes_300K_microohm_cm": 25, "current_weighted_mean_free_path_300K_nm": 11, "drude_lifetime_300K_fs": 14, "electronic_thermal_conductivity_by_wiedemann_franz_300K_W_per_m_K": 67, "plasma_energy_eV": 5.6, "root_mean_square_fermi_speed_1e6_m_per_s": 0.63, "states_of_both_spins_at_fermi_level_per_eV_per_atom": 0.42, "electron_phonon_coupling_lambda": 0.29, "transport_electron_phonon_coupling": 0.31, "phonon_energy_below_which_half_of_the_transport_coupling_lies_meV": 18, "phonon_energy_below_which_half_of_the_resistivity_at_77K_lies_meV": 18}, "ground_state": {"method": "r²SCAN", "program": "dft", "energy_above_hull_meV_per_atom": 19, "magnetic_order": "none"}, "notes_on_the_results": {"notes": ["The density of states is averaged over much less than 0.1 eV, and a mean over that range differs from it.", "In μΩ cm, the resistivity is 1207 times the transport coupling, λ_tr, over the square of the plasma energy in eV, times 0.95 for how fully 300 K excites the phonons, and times 0.97 for the rest: the current favours the states that scatter least, and the bands change within kT of the Fermi level. The rise with temperature and the value at 77 K are by Ziman's formula, which at 77 K lay 10 to 80% above the full Boltzmann equation in our tests.", "The remaining notes are on the crystal's structure and ground state.", "The crystal lies 19 meV per atom above another structure of this formula, one from the Materials Project in space group P6_3/mmc."]}, "run_times": {"this_property": ["r²SCAN single point (4 atoms, 256 k-points): 3 s on 4 vCPUs (Intel Xeon 6975P-C).", "r²SCAN relaxation, 2 runs (4 atoms): 5 s (686 k-points, 4 steps) and 9 s (4,000 k-points, 2 steps) on 4 vCPUs (Intel Xeon).", "r²SCAN DFPT electron–phonon coupling with its ground state, Boltzmann resistivity and Eliashberg equations (4 atoms, 864 k-points, 32-point q-mesh, 16,384-point fine k- and q-mesh): 9.1 min on 16 vCPUs (AMD EPYC).", "Together these used 2.4 vCPU-hours."]}}